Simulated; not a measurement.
{"formula": "La3Cu2In3", "space_group": "P-62m", "property": "Bader charges", "method": {"name": "r²SCAN, with Bader's analysis of the density", "program": "our DFT code", "known_error": "In our tests on over 100 crystals, our DFT code's and VASP's mean charges of an element differed by 0.01 e in the median, and by about 0.3 e at most, in perchlorates, where our DFT code's match a calculation with all the electrons."}, "notes": ["A Bader charge is not an oxidation state: in a salt it's usually smaller, and in an alloy it also counts how the atoms share the space.", "Our own script averages the atoms' charges, and gives any maximum of the density on a bond between two like atoms of a non-metal or metalloid to those atoms.", "Electrons between the atoms, as in an electride, count as an atom's unless the density has a maximum there."], "values": {"mean_charges_e": {"La": 1.3, "Cu": -0.91, "In": -0.69}, "mean_basin_volumes_Å3": {"La": 24.3, "Cu": 21.9, "In": 31.0}}, "structure": {"cell": {"a": 7.704, "c": 4.082}, "sites": [["La", "3f", 0.4085, 0, 0], ["Cu", "2d", "1/3", "2/3", 0.5], ["In", "3g", 0.763, 0, 0.5]], "relaxed_in": "r²SCAN", "starting_structure": "a guess, made by putting other elements into a known structure and scaling its cell"}, "ground_state": {"method": "r²SCAN", "program": "our DFT code", "energy_above_hull_meV_per_atom": 78, "magnetic_order": "none"}, "notes_on_the_results": {"notes": ["The remaining notes are on the crystal's structure and ground state.", "Another structure of this formula, one from Alexandria in space group C2/m, lies 42 meV per atom below the crystal."]}, "run_times": {"this_property": ["Our DFT code, r²SCAN single point with Bader charges (8 atoms, 588 k-points): 53 s on 4 vCPUs (Intel Xeon)."]}}